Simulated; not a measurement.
{"formula": "MnGeO", "space_group": "Pmn2_1", "property": "plasma frequency and Fermi velocity", "method": {"name": "r²SCAN", "program": "The DFT code and BoltzTraP2 26.3.1", "known_error": "In our tests on 28 metals, its plasma frequencies missed the measured ones by 13% in the median and were mostly too high, most of all in the magnets Fe and FeSn, at 1.7 and 2.6 times the measured."}, "notes": ["BoltzTraP2 interpolated the bands from 1440 irreducible k-points. The sums over the Fermi surface are at 300 K, without spin–orbit coupling. The plasma frequency is Drude's, unscreened. All electrons are taken to have one mean free path λ, which isn't calculated. Correlations that make electrons heavier are left out.", "These are the figures of the magnetic order that is given, and can change much with that order.", "The remaining notes are on the crystal's structure and ground state.", "Without a U, r²SCAN can turn an insulating oxide or halide with moments into a metal.", "r²SCAN can give a metal moments that are too large, or that the real one lacks, and can choose the wrong order.", "r²SCAN's large moments on Mn made several metals' volumes over 5% too large in our tests."], "values": {"plasma_frequency_eV": 3.76, "rms_fermi_velocity_1e5_m_per_s": 6.39, "resistivity_times_mean_free_path_1e-16_ohm_m2": 23.4, "lowest_plasma_frequency_eV": 0.39, "highest_plasma_frequency_eV": 5.76, "resistivity_times_mean_free_path_along_best_axis_1e-16_ohm_m2": 10.6, "resistivity_times_mean_free_path_along_worst_axis_1e-16_ohm_m2": null}, "structure": {"cell": {"a": 3.023, "b": 5.806, "c": 4.674}, "sites": [["Mn", "2a", 0, 0.1841, 0], ["Ge", "2a", 0, 0.6376, 0.096], ["O", "2a", 0, 0.8686, 0.7958]], "relaxed_in": "r²SCAN", "starting_structure": "a calculated one from the Alexandria database"}, "ground_state": {"method": "r²SCAN", "program": "dft", "energy_above_hull_meV_per_atom": 272, "magnetic_order": "antiferromagnetic"}, "notes_on_the_results": {"notes": ["The plasma frequency is 5.76 eV along a, 3.00 along c and 0.39 along b, with a root mean square of 3.76. On their own k-mesh, these sums have 0.18 states per eV and atom at the Fermi level.", "The resistivity times λ is 10.6 × 10⁻¹⁶ Ω m² along a, 30.4 along c and 1700 along b, with a harmonic mean of 23.4. A product of over 999 isn't given as a value, since it is only rough, and the k-mesh's noise can make it far too low."]}, "run_times": {"this_property": ["r²SCAN single point with band energies, 8 runs (12 atoms, 528 k-points, spin-polarised): from 24 s (bands at 96 k-points) to 52 s (bands at 560 k-points) on 16 vCPUs (AMD EPYC), summing to 5.7 min.", "BoltzTraP2, band interpolation and Boltzmann transport, 4 runs (12 atoms, 8 bands): from 6 s (560 irreducible k-points) to 14 s (1,440 irreducible k-points) on 4 vCPUs (AMD EPYC), summing to 34 s.", "Together these used 93 vCPU-minutes."]}}